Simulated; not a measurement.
{"formula": "LiTl2AsBr6", "space_group": "R-3", "property": "relaxed structure and formation energy", "method": {"name": "r²SCAN+rVV10", "program": "our DFT code"}, "notes": ["The values with spin–orbit coupling rest on a further run, with no atom moved. All the others leave it out. In our tests on six compounds, our DFT code and VASP differed by 0.01 eV per atom on average in the coupling's effect on the formation energy.", "The hull is built from a list of measured and predicted phases of these elements, in the same method. Most of those were relaxed by a learned potential and then loosely by DFT, which in a few left the potential's cell as it was.", "Without spin–orbit coupling, which lowers free atoms of Tl, Pb, Bi and Po, the cohesive energy is too high.", "Through its 6 Br, Li shares faces with 2 Tl, edges with 6 Tl, and corners with 6 As. Through its 9 Br, Tl shares faces with 1 Li and 1 As, edges with 3 Li, 6 Tl and 3 As, and corners with 6 Tl. Through its 6 Br, As shares faces with 2 Tl, edges with 6 Tl, and corners with 6 Li.", "The formation energy is relative to bcc Li, hcp Tl, grey As and solid Br₂.", "Our list of phases has no other structure of this formula, so none was compared.", "Without spin–orbit coupling, the gap in r²SCAN+rVV10 of a halide of Tl or Pb is typically about 10% too narrow."], "values": {"formation_energy_eV_per_atom": -0.895, "energy_above_hull_meV_per_atom": 31, "cohesive_energy_eV_per_atom": 2.72, "band_gap_eV": 2.75, "gap_is_direct": false, "least_direct_gap_eV": 3.04, "density_g_per_cm3": 5.58, "volume_Å3_per_atom": 28.86, "magnetic_order": "none", "formation_energy_with_spin_orbit_eV_per_atom": -0.856, "band_gap_with_spin_orbit_eV": 2.71, "least_direct_gap_with_spin_orbit_eV": 2.86, "dimensions_of_bonding": 3, "is_polar": false, "nearest_neighbours_Å": {"As–Br": 2.64, "Li–Br": 2.69, "Tl–Br": 3.3}, "neighbours": {"Li": "6 Br at 2.69 Å [LiBr₆ octahedron, angles 87 to 93°]", "Tl": "9 Br (3 at 3.30, 3 at 3.66 and 3 at 3.73 Å) [3 more Br at 4.20 Å]", "As": "6 Br at 2.64 Å [AsBr₆ octahedron]", "Br": "1 As at 2.64 Å, 1 Li at 2.69 Å and 3 Tl (1 at 3.30, 1 at 3.66 and 1 at 3.73 Å)"}, "lowest_mixture_of_other_formulas": [{"formula": "Tl3As2Br9", "space_group": "Cm", "share_of_atoms": 0.467, "formation_energy_eV_per_atom": -0.688, "structure_is_by_analogy": true}, {"formula": "Tl3AsBr6", "space_group": "P4_2/m", "share_of_atoms": 0.333, "formation_energy_eV_per_atom": -0.771, "structure_is_by_analogy": true}, {"formula": "LiBr", "space_group": "Fm-3m", "share_of_atoms": 0.2, "formation_energy_eV_per_atom": -1.736, "structure_is_from": "the Materials Project"}], "energy_above_that_mixture_meV_per_atom": 31}, "structure": {"cell": {"a": 7.504, "c": 17.758}, "sites": [["Li", "3a", 0, 0, 0], ["Tl", "6c", 0, 0, 0.2498], ["As", "3b", 0, 0, 0.5], ["Br", "18f", 0.0061, 0.4433, 0.2509]], "relaxed_in": "r²SCAN+rVV10", "before_relaxation": {"source": "a calculated one from the Alexandria database", "space_group": "R3", "cell": {"a": 7.801, "c": 20.635}, "sites": [["Li", "3a", 0, 0, 0], ["Tl", "3a", 0, 0, 0.2238], ["Tl", "3a", 0, 0, 0.7088], ["As", "3a", 0, 0, 0.4313], ["Br", "9b", 0.0301, 0.4429, 0.1614], ["Br", "9b", 0.0821, 0.7348, 0.0023]]}}, "notes_on_the_results": {"notes": ["DFT reaches this structure both by itself and after a learned potential has taken the relaxation's first steps. No distortion of lower symmetry was looked for, except any that an order of spins or orbitals brings, so the crystal may be unstable against one.", "The crystal's relaxation began in space group R3 with 10 atoms in the primitive cell, and ended within 0.03 Å of the higher symmetry of space group R-3.", "No moments survive from a start with parallel spins.", "The band gap is indirect, from a point near k = (0.13, 0.43, 0.69) to the zone-boundary point k = (0.5, 0, 0.5). The least direct gap lies at a point near k = (0.37, 0.11, 0.33). Here k is in the reciprocal axes of the conventional cell."], "on_the_method": {"known_error": "On compounds with a large volume per atom in our tests, it missed measured formation enthalpies by 0.06 eV per atom and volumes by 1.7% on average. Its competing phases and elements may have used any of our builds. Put on one zero, their energies agreed within 0.13 meV per atom in nine of ten, but about one magnetic run in fifty ended in another state."}}, "run_times": {"relaxation_and_ground_state": ["The learned potential PET-MAD, first guess at the structure, which DFT may not use (10 atoms): 10 s on 4 vCPUs (AMD EPYC).", "Our DFT code, r²SCAN+rVV10 single point, 3 runs (10 atoms, 3×3×3 k-mesh): from 6 s to 13 s (spin-polarised) on 4 vCPUs (Intel Xeon), summing to 31 s.", "Our DFT code, r²SCAN+rVV10 relaxation, 4 runs (10 atoms): from 7 s (3×3×3 k-mesh, 2 steps) to 25 s (3×3×3 k-mesh, 10 steps) on 4 vCPUs, summing to 61 s.", "Our DFT code, r²SCAN+rVV10 relaxation (10 atoms, 5×5×5 k-mesh, 2 steps): 6 s on 16 vCPUs (Intel Xeon).", "Our DFT code, r²SCAN+rVV10 single point with band energies, 4 runs (10 atoms, 3×3×3 k-mesh): from 14 s (bands at 22 k-points) to 16 s (bands at 42 k-points) on 4 vCPUs (Intel Xeon), summing to 59 s.", "Our DFT code, r²SCAN+rVV10+SOC single point with band energies (10 atoms, 3×3×3 k-mesh, bands at 11 k-points): 13 s on 16 vCPUs (Intel Xeon).", "Together these used 16 vCPU-minutes."]}}